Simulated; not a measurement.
{"formula": "YCuBi2", "space_group": "P4/nmm", "property": "Bader charges", "method": {"name": "r²SCAN+rVV10, with Bader's analysis of the density", "program": "our DFT code", "known_error": "In our tests on over 100 crystals, our DFT code's and VASP's mean charges of an element differed by 0.01 e in the median, and by about 0.3 e at most, in perchlorates, where our DFT code's match a calculation with all the electrons."}, "notes": ["Sites are numbered by element in the order of the structure's list, and are given only where an element's atoms differ by 0.05 e or more.", "A Bader charge is not an oxidation state: in a salt it's usually smaller, and in an alloy it also counts how the atoms share the space.", "Our own script averages the atoms' charges, and gives any maximum of the density on a bond between two like atoms of a non-metal or metalloid to those atoms.", "Electrons between the atoms, as in an electride, count as an atom's unless the density has a maximum there.", "The values leave out spin–orbit coupling."], "structure": {"origin_choice": 2, "cell": {"a": 4.482, "c": 9.66}, "sites": [["Y", "2c", 0.25, 0.25, 0.2387], ["Cu", "2a", 0.75, 0.25, 0], ["Bi", "2b", 0.75, 0.25, 0.5], ["Bi", "2c", 0.25, 0.25, 0.8371]], "relaxed_in": "r²SCAN+rVV10", "starting_structure": "a calculated one from the Open Quantum Materials Database"}, "values": {"mean_charges_e": {"Y": 1.63, "Cu": -0.25, "Bi": -0.69}, "charges_of_unlike_sites_e": {"Bi1": -0.6, "Bi2": -0.79}, "mean_basin_volumes_Å3": {"Y": 17.0, "Cu": 16.2, "Bi": 31.9}}, "ground_state": {"method": "r²SCAN+rVV10", "program": "our DFT code", "energy_above_hull_meV_per_atom": 77, "magnetic_order": "none"}, "run_times": {"this_property": ["Our DFT code, r²SCAN+rVV10 single point with Bader charges (8 atoms, 486 k-points): 41 s on 4 vCPUs (Intel Xeon)."]}}